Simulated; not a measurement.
{"series": "Selective deposition: a molecule's loss from a layer of SiMe₂(nOct)(NMe₂) [(dimethylamino)dimethyl(octyl)silane] on each surface, by heat", "what_changes": "the surface", "about": "These values are gathered from the members' own records, and the series may have further members that aren't given here. A pair of members is compared in the methods that have both. The methods disagree on it if two put it in opposite orders, each by more than any stated margin, and it's otherwise too close to tell if one is within that margin. Signs are counted likewise. A percentage is null where the mean size is within the margin. Agreement between methods doesn't show that they're right.", "quantities": [{"quantity": "the energy of the fastest reaction's top, from the reactants, in eV", "methods_and_checks": ["Each member is the first loss from one small, full layer, of a molecule from its better-held half (or of the nearest pairs, for a disulfide). A molecule's going back as it came is left out of the losses by heat. Which sorts were searched depends on what lies near those molecules, such as a proton of the face's, so a difference between members may be their packings' doing. A lower path, or another reaction altogether, may exist. Plane-wave PAW DFT on slabs in the DFT code. Learned potentials proposed the structures, r²SCAN+rVV10 converged them, and any other method is a single point on those. Energies have no zero-point terms. The fastest of the searched reactions is taken for each member, by transition-state theory at 250 °C and 10 Pa, so its sort can change along the series. No rate can exceed the gas's collisions with a site. A star marks what is bound to the surface, and an amorphous face is one small patch, whose sites may not be typical. A product can fall back until its by-product leaves, or until a further step uses it up, which is assumed to take a second. An H atom that splits off an arriving molecule on a metal is assumed not to return. This method's transition states missed our check against measurements: r²SCAN+rVV10 put 18 of 19, mostly of small molecules on silicon and metals, lower against the gas than experiments do, and was off by 0.38 eV on average (76% of their mean size, or 3.7 decades in a rate at 250 °C), and rev-vdW-DF2 by 0.30 eV (59%). A second check judged r²SCAN+rVV10's mean errors by pass marks that we fixed beforehand. Its measurements are mostly of small molecules, and its desorptions mostly of weakly bound ones, near 200 K. The 55 free-energy barriers to desorption from metals were 22% off, mostly too high, which passes, but is no better than guessing one value for all (rev-vdW-DF2 was 30% off, mostly too low, and misses). Without Au and Ag r²SCAN+rVV10's error is 32%, which would miss. The 31 on bare oxides and graphite were 18% off, which passes (rev-vdW-DF2 was 29% off, and misses). The 20 prefactors of desorption were 1.5 decades off, mostly too high, which only just passes, but is no better than guessing one value for all. The 16 free-energy barriers to a first reaction on metals were 26% off, mostly too low, which misses (rev-vdW-DF2 was 26% off, mostly too low, and misses). The 14 free-energy barriers to a layer's decomposition on metals were 51% off, mostly too high, which misses, and is no better than guessing one value for all (rev-vdW-DF2 was 50% off, and misses). The worst was four times too high, in a perfect layer that left its fragments no free site, and 3 more layers gave no value. The 10 chances that a precursor reacts at a collision were 4.2 decades off, too high in 8, which misses, and is no better than guessing one value for all (rev-vdW-DF2 was 4.0 decades off, too high in 8, and misses). About half of those references are our estimates from the dose that saturates a face, whereas the calculation is for its best site. The 12 chances that H₂ or CH₄ reacts at a collision with a metal were 1.6 decades off, too high in 12, which passes (rev-vdW-DF2 was 1.0 decades off, too high in 10, and passes). The 43 full layers' densities were 27% off, which misses. On metals the outcome was right for 42 of 43 molecules that react on heating, and 18 of 27 that leave whole, which misses. Another 5 of its slowest cases hadn't ended. No rate was checked for a precursor of Mo, Ru or Hf, on a native oxide, or for any precursor on a layer. These are calculated steps on ideal slabs, and no forecast of whether or where a film grows, even where the methods agree. A rule that we built on such steps called 22 of 50 published cases of selective deposition rightly (44%), where always saying “no selectivity” gets 25."], "members": [{"member": "amorphous Al₂O₃ with 7.2 OH per nm²", "note": "C₁₀H₂₃OSi* + H* → C₁₀H₂₄OSi. In r²SCAN+rVV10 its products lie 1.54 eV above that top, which can matter more to its rate. The layer is crowded, in that its weakest molecule gains 0.5 eV less than a lone one in r²SCAN+rVV10. Any one molecule's loss can relieve that, so a fast loss may only thin the layer.", "r²SCAN+rVV10": 0.39, "rev-vdW-DF2": 0.32, "optB88-vdW": 0.34, "HSE06-D3(BJ)": 0.4, "ωB97M-V": 0.48}, {"member": "amorphous HfO₂ with 6.7 OH per nm²", "note": "C₁₀H₂₃OSi* + H* → C₁₀H₂₄OSi. In r²SCAN+rVV10 its products lie 0.68 eV above that top, which can matter more to its rate. The layer is crowded, in that its weakest molecule gains 0.8 eV less than a lone one in r²SCAN+rVV10. Any one molecule's loss can relieve that, so a fast loss may only thin the layer.", "rev-vdW-DF2": 1.07, "optB88-vdW": 1.1, "HSE06-D3(BJ)": 1.17, "ωB97M-V": 1.24}, {"member": "amorphous SiO₂ with 4.1 OH per nm²", "note": "C₁₀H₂₃OSi* + H* → C₁₀H₂₄OSi. Its saddle is that of one stage of the reaction, and wasn't joined to the reactants and the product, so a higher one may lie on the way. In r²SCAN+rVV10 its products lie 1.16 eV above that top, which can matter more to its rate. The step C₁₀H₂₃OSi* + H* → C₁₀H₂₄OSi uses up a cell's 2 remaining acidic H, so by itself it can take at most 2 of its 4 molecules, and only thins the layer. The layer is crowded, in that its weakest molecule gains 0.5 eV less than a lone one in r²SCAN+rVV10. Any one molecule's loss can relieve that, so a fast loss may only thin the layer.", "r²SCAN+rVV10": 2.11, "rev-vdW-DF2": 2.0, "optB88-vdW": 2.07, "HSE06-D3(BJ)": 2.16, "ωB97M-V": 2.12}, {"member": "bare Cu(111)", "note": "C₁₂H₂₈NSi* → CH₂* + C₁₁H₂₆NSi*. The path rises to its products with no saddle. Its cell is the wider one. In C₁₂H₂₈NSi* → CH₂* + C₁₁H₂₆NSi* nothing was followed to the gas. Its products lie where the path ended, which may be far above their lowest places. So the molecule may decompose nearly as fast as it crosses that top. Only the scission of one of each molecule's Si–C bonds was searched. Its other bonds may part far sooner. "}, {"member": "bare Mo(110)", "note": "C₁₂H₂₈NSi* → CH₂* + C₁₁H₂₆NSi*. Its top has no imaginary vibration among the atoms that were moved, so it's very flat, or needs more of the face to move. Its cell is the wider one. In C₁₂H₂₈NSi* → CH₂* + C₁₁H₂₆NSi* nothing was followed to the gas. Its products lie where the path ended, which may be far above their lowest places. So the molecule may decompose nearly as fast as it crosses that top. Only the scission of one of each molecule's Si–C bonds was searched. Its other bonds may part far sooner.", "r²SCAN+rVV10": 0.89, "rev-vdW-DF2": 0.82, "optB88-vdW": 0.87}, {"member": "bare Ru(0001)", "note": "C₁₂H₂₈NSi* → CH₂* + C₁₁H₂₆NSi*. Its cell is the wider one. In C₁₂H₂₈NSi* → CH₂* + C₁₁H₂₆NSi* nothing was followed to the gas. Its products lie where the path ended, which may be far above their lowest places. So the molecule may decompose nearly as fast as it crosses that top. Of the layer's molecules, 1 broke further as it was packed. Only the others were tried, and the best held of those where the better-held half has none. Only the scission of one of each molecule's Si–C bonds was searched. Its other bonds may part far sooner.", "r²SCAN+rVV10": 0.3, "rev-vdW-DF2": 0.27, "optB88-vdW": 0.36}, {"member": "bare TiN(100)", "note": "C₁₂H₂₈NSi* → CH₃* + C₁₁H₂₅NSi*. A stretch of its way has no located saddle, and a higher one may lie there. Its saddle is very loose, or another motion's. Its cell is the wider one. In C₁₂H₂₈NSi* → CH₃* + C₁₁H₂₅NSi* nothing was followed to the gas. Its products lie where the path ended, which may be far above their lowest places. So the molecule may decompose nearly as fast as it crosses that top. Only the scission of one of each molecule's Si–C bonds was searched. Its other bonds may part far sooner.", "r²SCAN+rVV10": 1.92, "rev-vdW-DF2": 1.97, "optB88-vdW": 1.91}, {"member": "bare W(110)", "note": "C₁₁H₂₆NSi* → C₈H₁₇* + C₃H₉NSi*. Its top has no imaginary vibration among the atoms that were moved, so it's very flat, or needs more of the face to move. Its saddle is very loose, or another motion's. Its cell is the wider one. In C₁₁H₂₆NSi* → C₈H₁₇* + C₃H₉NSi* nothing was followed to the gas. Its products lie where the path ended, which may be far above their lowest places. So the molecule may decompose nearly as fast as it crosses that top. Only the scission of one of each molecule's Si–C bonds was searched. Its other bonds may part far sooner.", "r²SCAN+rVV10": 0.61, "rev-vdW-DF2": 0.59, "optB88-vdW": 0.63}]}, {"quantity": "the fastest reaction's effective free-energy barrier G at 250 °C, in eV, such that its rate for a site is (kT/h) exp(−G/kT)", "methods_and_checks": ["Each member is the first loss from one small, full layer, of a molecule from its better-held half (or of the nearest pairs, for a disulfide). A molecule's going back as it came is left out of the losses by heat. Which sorts were searched depends on what lies near those molecules, such as a proton of the face's, so a difference between members may be their packings' doing. A lower path, or another reaction altogether, may exist. Plane-wave PAW DFT on slabs in the DFT code. Learned potentials proposed the structures, r²SCAN+rVV10 converged them, and any other method is a single point on those. Energies have no zero-point terms. The fastest of the searched reactions is taken for each member, by transition-state theory at 250 °C and 10 Pa, so its sort can change along the series. No rate can exceed the gas's collisions with a site. A star marks what is bound to the surface, and an amorphous face is one small patch, whose sites may not be typical. A product can fall back until its by-product leaves, or until a further step uses it up, which is assumed to take a second. An H atom that splits off an arriving molecule on a metal is assumed not to return. This method's transition states missed our check against measurements: r²SCAN+rVV10 put 18 of 19, mostly of small molecules on silicon and metals, lower against the gas than experiments do, and was off by 0.38 eV on average (76% of their mean size, or 3.7 decades in a rate at 250 °C), and rev-vdW-DF2 by 0.30 eV (59%). A second check judged r²SCAN+rVV10's mean errors by pass marks that we fixed beforehand. Its measurements are mostly of small molecules, and its desorptions mostly of weakly bound ones, near 200 K. The 55 free-energy barriers to desorption from metals were 22% off, mostly too high, which passes, but is no better than guessing one value for all (rev-vdW-DF2 was 30% off, mostly too low, and misses). Without Au and Ag r²SCAN+rVV10's error is 32%, which would miss. The 31 on bare oxides and graphite were 18% off, which passes (rev-vdW-DF2 was 29% off, and misses). The 20 prefactors of desorption were 1.5 decades off, mostly too high, which only just passes, but is no better than guessing one value for all. The 16 free-energy barriers to a first reaction on metals were 26% off, mostly too low, which misses (rev-vdW-DF2 was 26% off, mostly too low, and misses). The 14 free-energy barriers to a layer's decomposition on metals were 51% off, mostly too high, which misses, and is no better than guessing one value for all (rev-vdW-DF2 was 50% off, and misses). The worst was four times too high, in a perfect layer that left its fragments no free site, and 3 more layers gave no value. The 10 chances that a precursor reacts at a collision were 4.2 decades off, too high in 8, which misses, and is no better than guessing one value for all (rev-vdW-DF2 was 4.0 decades off, too high in 8, and misses). About half of those references are our estimates from the dose that saturates a face, whereas the calculation is for its best site. The 12 chances that H₂ or CH₄ reacts at a collision with a metal were 1.6 decades off, too high in 12, which passes (rev-vdW-DF2 was 1.0 decades off, too high in 10, and passes). The 43 full layers' densities were 27% off, which misses. On metals the outcome was right for 42 of 43 molecules that react on heating, and 18 of 27 that leave whole, which misses. Another 5 of its slowest cases hadn't ended. No rate was checked for a precursor of Mo, Ru or Hf, on a native oxide, or for any precursor on a layer. These are calculated steps on ideal slabs, and no forecast of whether or where a film grows, even where the methods agree. A rule that we built on such steps called 22 of 50 published cases of selective deposition rightly (44%), where always saying “no selectivity” gets 25."], "members": [{"member": "amorphous Al₂O₃ with 7.2 OH per nm²", "note": "C₁₀H₂₃OSi* + H* → C₁₀H₂₄OSi. In r²SCAN+rVV10 its products lie 1.54 eV above that top, which can matter more to its rate. In r²SCAN+rVV10 that rate is 10^3.6 s⁻¹. The layer is crowded, in that its weakest molecule gains 0.5 eV less than a lone one in r²SCAN+rVV10. Any one molecule's loss can relieve that, so a fast loss may only thin the layer.", "r²SCAN+rVV10": 0.98, "rev-vdW-DF2": 0.74, "optB88-vdW": 1.37, "HSE06-D3(BJ)": 1.12, "ωB97M-V": 1.22}, {"member": "amorphous HfO₂ with 6.7 OH per nm²", "note": "C₁₀H₂₃OSi* + H* → C₁₀H₂₄OSi. In r²SCAN+rVV10 its products lie 0.68 eV above that top, which can matter more to its rate. In r²SCAN+rVV10 that rate is 10^2.7 s⁻¹. The layer is crowded, in that its weakest molecule gains 0.8 eV less than a lone one in r²SCAN+rVV10. Any one molecule's loss can relieve that, so a fast loss may only thin the layer.", "rev-vdW-DF2": 1.0, "optB88-vdW": 1.06, "HSE06-D3(BJ)": 1.09, "ωB97M-V": 1.16}, {"member": "amorphous SiO₂ with 4.1 OH per nm²", "note": "C₁₀H₂₃OSi* + H* → C₁₀H₂₄OSi. Its saddle is that of one stage of the reaction, and wasn't joined to the reactants and the product, so a higher one may lie on the way. In r²SCAN+rVV10 its products lie 1.16 eV above that top, which can matter more to its rate. In r²SCAN+rVV10 that rate is 10^-10.2 s⁻¹. The step C₁₀H₂₃OSi* + H* → C₁₀H₂₄OSi uses up a cell's 2 remaining acidic H, so by itself it can take at most 2 of its 4 molecules, and only thins the layer. The layer is crowded, in that its weakest molecule gains 0.5 eV less than a lone one in r²SCAN+rVV10. Any one molecule's loss can relieve that, so a fast loss may only thin the layer.", "r²SCAN+rVV10": 2.41, "rev-vdW-DF2": 2.31, "optB88-vdW": 2.83, "HSE06-D3(BJ)": 2.5, "ωB97M-V": 2.54}, {"member": "bare Cu(111)", "note": "C₁₂H₂₈NSi* → CH₂* + C₁₁H₂₆NSi*. The path rises to its products with no saddle. No value is given, since a reaction is crossed far faster than any lasts, so that the rate would rest on what happens next. Its cell is the wider one. In C₁₂H₂₈NSi* → CH₂* + C₁₁H₂₆NSi* nothing was followed to the gas. Its products lie where the path ended, which may be far above their lowest places. So the molecule may decompose nearly as fast as it crosses that top. Only the scission of one of each molecule's Si–C bonds was searched. Its other bonds may part far sooner. "}, {"member": "bare Mo(110)", "note": "C₁₂H₂₈NSi* → CH₂* + C₁₁H₂₆NSi*. Its top has no imaginary vibration among the atoms that were moved, so it's very flat, or needs more of the face to move. No value is given, since a reaction is crossed far faster than any lasts, so that the rate would rest on what happens next. Its cell is the wider one. In C₁₂H₂₈NSi* → CH₂* + C₁₁H₂₆NSi* nothing was followed to the gas. Its products lie where the path ended, which may be far above their lowest places. So the molecule may decompose nearly as fast as it crosses that top. Only the scission of one of each molecule's Si–C bonds was searched. Its other bonds may part far sooner."}, {"member": "bare Ru(0001)", "note": "C₁₂H₂₈NSi* → CH₂* + C₁₁H₂₆NSi*. No value is given, since a reaction is crossed far faster than any lasts, so that the rate would rest on what happens next. Its cell is the wider one. In C₁₂H₂₈NSi* → CH₂* + C₁₁H₂₆NSi* nothing was followed to the gas. Its products lie where the path ended, which may be far above their lowest places. So the molecule may decompose nearly as fast as it crosses that top. Of the layer's molecules, 1 broke further as it was packed. Only the others were tried, and the best held of those where the better-held half has none. Only the scission of one of each molecule's Si–C bonds was searched. Its other bonds may part far sooner."}, {"member": "bare TiN(100)", "note": "C₁₂H₂₈NSi* → CH₃* + C₁₁H₂₅NSi*. A stretch of its way has no located saddle, and a higher one may lie there. Its saddle is very loose, or another motion's. No value is given, since a reaction is crossed far faster than any lasts, so that the rate would rest on what happens next. Its cell is the wider one. In C₁₂H₂₈NSi* → CH₃* + C₁₁H₂₅NSi* nothing was followed to the gas. Its products lie where the path ended, which may be far above their lowest places. So the molecule may decompose nearly as fast as it crosses that top. Only the scission of one of each molecule's Si–C bonds was searched. Its other bonds may part far sooner."}, {"member": "bare W(110)", "note": "C₁₁H₂₆NSi* → C₈H₁₇* + C₃H₉NSi*. Its top has no imaginary vibration among the atoms that were moved, so it's very flat, or needs more of the face to move. Its saddle is very loose, or another motion's. No value is given, since a reaction is crossed far faster than any lasts, so that the rate would rest on what happens next. Its cell is the wider one. In C₁₁H₂₆NSi* → C₈H₁₇* + C₃H₉NSi* nothing was followed to the gas. Its products lie where the path ended, which may be far above their lowest places. So the molecule may decompose nearly as fast as it crosses that top. Only the scission of one of each molecule's Si–C bonds was searched. Its other bonds may part far sooner."}]}]}